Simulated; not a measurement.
{"series": "On SnF₄(001), one Sn atom takes one CF₃COO after another", "what_changes": "their number", "about": "These values are gathered from the members' own records, and the series may have further members that aren't given here. A pair of members is compared in the methods that have both. The methods disagree on it if two put it in opposite orders, each by more than any stated margin, and it's otherwise too close to tell if one is within that margin. Signs are counted likewise. A percentage is null where the mean size is within the margin. Agreement between methods doesn't show that they're right.", "quantities": [{"quantity": "the energy to take up the last ligand from its acid, in eV", "methods_and_checks": ["A model of a step in thermal atomic layer etching. Materials and reagents are varied systematically, so this pair needn't be a known or workable etch. Each value is the energy of its equation's right side less the left, so a large positive one is a very unfavourable step. What isn't in square brackets is a gas. Each gas is the one written molecule, though some would condense or form dimers, as those of Al and Ga do strongly. Plane-wave PAW DFT, with no zero-point terms. Learned potentials proposed the structures, r²SCAN+rVV10 converged them, and any other method is a single point on those. RPBE has no dispersion term, so can put a state that dispersion binds, as it does a large adsorbed molecule, far too high. This sort missed our check against the temperatures at which chlorosilanes and TiCl₄ begin to etch fluoride powders, which tests only an order. Over 17 cases, the energy of an atom's whole removal from one flat face in r²SCAN+rVV10 put 28 of 38 like pairs (74%) in the measured order, where the mark was 75% and chance gives 50%. Those cases rest on seven slabs, and no other ligand or sort of surface was tested. With two or more ligands on the atom, one search alone can miss a far lower form. "], "members": [{"member": "1", "note": "[surface] + CF₃COOH → [Sn with 1 CF₃COO] + HF.", "r²SCAN+rVV10": 0.08, "HSE06-D3(BJ)": 0.15, "RPBE": 0.54, "ωB97M-V": 0.05}, {"member": "2", "note": "[Sn with 1 CF₃COO] + CF₃COOH → [Sn with 2 CF₃COO] + HF. By DFT, the surface with 2 CF₃COO on its Sn atom and 2 F fewer is metastable by about 0.3 eV.", "r²SCAN+rVV10": 0.39, "HSE06-D3(BJ)": 0.6, "ωB97M-V": 0.41}, {"member": "3", "note": "[Sn with 2 CF₃COO] + CF₃COOH → [Sn with 3 CF₃COO] + HF. By a learned potential, the surface with 3 CF₃COO on its Sn atom and 3 F fewer is metastable by about 0.4 eV.", "r²SCAN+rVV10": 0.25, "HSE06-D3(BJ)": 0.3, "rev-vdW-DF2": -0.07, "ωB97M-V": 0.27}, {"member": "4", "note": "[Sn with 3 CF₃COO] + CF₃COOH → [Sn with 4 CF₃COO] + HF. With 4 CF₃COO, the Sn atom has moved 3.2 Å from its site, and is already partly removed. By a learned potential, the surface with 3 CF₃COO on its Sn atom and 3 F fewer is metastable by about 0.4 eV.", "r²SCAN+rVV10": 0.13, "HSE06-D3(BJ)": 0.12, "rev-vdW-DF2": 0.52, "RPBE": 1.26, "ωB97M-V": 0.07}]}, {"quantity": "the energy for the atom to leave with its ligands, in eV", "methods_and_checks": ["A model of a step in thermal atomic layer etching. Materials and reagents are varied systematically, so this pair needn't be a known or workable etch. Each value is the energy of its equation's right side less the left, so a large positive one is a very unfavourable step. What isn't in square brackets is a gas. Each gas is the one written molecule, though some would condense or form dimers, as those of Al and Ga do strongly. Plane-wave PAW DFT, with no zero-point terms. Learned potentials proposed the structures, r²SCAN+rVV10 converged them, and any other method is a single point on those. RPBE has no dispersion term, so can put a state that dispersion binds, as it does a large adsorbed molecule, far too high. This sort missed our check against the temperatures at which chlorosilanes and TiCl₄ begin to etch fluoride powders, which tests only an order. Over 17 cases, the energy of an atom's whole removal from one flat face in r²SCAN+rVV10 put 28 of 38 like pairs (74%) in the measured order, where the mark was 75% and chance gives 50%. Those cases rest on seven slabs, and no other ligand or sort of surface was tested. With two or more ligands on the atom, one search alone can miss a far lower form. "], "members": [{"member": "1", "note": "[Sn with 1 CF₃COO] → [vacancy] + SnF₃(CF₃COO).", "r²SCAN+rVV10": 4.41, "HSE06-D3(BJ)": 3.88, "rev-vdW-DF2": 3.14, "RPBE": 1.04, "ωB97M-V": 4.22}, {"member": "2", "note": "[Sn with 2 CF₃COO] → [vacancy] + SnF₂(CF₃COO)₂. By DFT, the surface with 2 CF₃COO on its Sn atom and 2 F fewer is metastable by about 0.3 eV.", "r²SCAN+rVV10": 3.75, "HSE06-D3(BJ)": 3.08, "RPBE": 0.07, "ωB97M-V": 3.59}, {"member": "3", "note": "[Sn with 3 CF₃COO] → [vacancy] + SnF(CF₃COO)₃. By a learned potential, the surface with 3 CF₃COO on its Sn atom and 3 F fewer is metastable by about 0.4 eV.", "r²SCAN+rVV10": 3.47, "HSE06-D3(BJ)": 2.81, "rev-vdW-DF2": 2.64, "RPBE": 0.39, "ωB97M-V": 3.31}, {"member": "4", "note": "[Sn with 4 CF₃COO] → [vacancy] + Sn(CF₃COO)₄. With 4 CF₃COO, the Sn atom has moved 3.2 Å from its site, and is already partly removed. By a learned potential, the surface with 4 CF₃COO on its Sn atom and 4 F fewer is metastable by about 0.4 eV.", "r²SCAN+rVV10": 3.37, "HSE06-D3(BJ)": 2.78, "rev-vdW-DF2": 2.17, "RPBE": -0.6, "ωB97M-V": 3.3}]}, {"quantity": "the energy of the whole removal from this site, in eV", "methods_and_checks": ["A model of a step in thermal atomic layer etching. Materials and reagents are varied systematically, so this pair needn't be a known or workable etch. Each value is the energy of its equation's right side less the left, so a large positive one is a very unfavourable step. What isn't in square brackets is a gas. Each gas is the one written molecule, though some would condense or form dimers, as those of Al and Ga do strongly. Plane-wave PAW DFT, with no zero-point terms. Learned potentials proposed the structures, r²SCAN+rVV10 converged them, and any other method is a single point on those. RPBE has no dispersion term, so can put a state that dispersion binds, as it does a large adsorbed molecule, far too high. This sort missed our check against the temperatures at which chlorosilanes and TiCl₄ begin to etch fluoride powders, which tests only an order. Over 17 cases, the energy of an atom's whole removal from one flat face in r²SCAN+rVV10 put 28 of 38 like pairs (74%) in the measured order, where the mark was 75% and chance gives 50%. Those cases rest on seven slabs, and no other ligand or sort of surface was tested. With two or more ligands on the atom, one search alone can miss a far lower form. "], "members": [{"member": "1", "note": "[surface] + CF₃COOH → [vacancy] + SnF₃(CF₃COO) + HF.", "r²SCAN+rVV10": 4.48, "HSE06-D3(BJ)": 4.02, "rev-vdW-DF2": 3.25, "RPBE": 1.58, "ωB97M-V": 4.28}, {"member": "2", "note": "[surface] + 2 CF₃COOH → [vacancy] + SnF₂(CF₃COO)₂ + 2 HF.", "r²SCAN+rVV10": 4.22, "HSE06-D3(BJ)": 3.82, "rev-vdW-DF2": 3.05, "RPBE": 1.58, "ωB97M-V": 4.05}, {"member": "3", "note": "[surface] + 3 CF₃COOH → [vacancy] + SnF(CF₃COO)₃ + 3 HF.", "r²SCAN+rVV10": 4.18, "HSE06-D3(BJ)": 3.85, "rev-vdW-DF2": 3.05, "RPBE": 1.79, "ωB97M-V": 4.05}, {"member": "4", "note": "[surface] + 4 CF₃COOH → [vacancy] + Sn(CF₃COO)₄ + 4 HF.", "r²SCAN+rVV10": 4.22, "HSE06-D3(BJ)": 3.95, "rev-vdW-DF2": 3.1, "RPBE": 2.07, "ωB97M-V": 4.11}], "agreement": {"margin": 0.03, "all methods but RPBE": {"on_each_member's_sign": {"agree": 4, "disagree": 0}, "on_each_pair's_order": {"agree": 4, "disagree": 0, "too_close_to_tell": 2}}, "all methods": {"on_each_member's_sign": {"agree": 4, "disagree": 0}, "on_each_pair's_order": {"agree": 1, "disagree": 3, "too_close_to_tell": 2}}, "HSE06-D3(BJ) against r²SCAN+rVV10": {"on_each_member's_sign": {"agree": 4, "disagree": 0}, "on_each_pair's_order": {"agree": 4, "disagree": 0, "too_close_to_tell": 2}, "mean_difference": -0.365, "mean_absolute_difference_as_percent_of_the_mean_size": 8.5, "mean_absolute_difference_in_changes_between_members_as_percent_of_their_mean_size": 71.1}, "rev-vdW-DF2 against r²SCAN+rVV10": {"on_each_member's_sign": {"agree": 4, "disagree": 0}, "on_each_pair's_order": {"agree": 4, "disagree": 0, "too_close_to_tell": 2}, "mean_difference": -1.16, "mean_absolute_difference_as_percent_of_the_mean_size": 27.2, "mean_absolute_difference_in_changes_between_members_as_percent_of_their_mean_size": 41.1}, "ωB97M-V against r²SCAN+rVV10": {"on_each_member's_sign": {"agree": 4, "disagree": 0}, "on_each_pair's_order": {"agree": 4, "disagree": 0, "too_close_to_tell": 2}, "mean_difference": -0.152, "mean_absolute_difference_as_percent_of_the_mean_size": 3.6, "mean_absolute_difference_in_changes_between_members_as_percent_of_their_mean_size": 34.4}, "RPBE against r²SCAN+rVV10": {"on_each_member's_sign": {"agree": 4, "disagree": 0}, "on_each_pair's_order": {"agree": 1, "disagree": 3, "too_close_to_tell": 2}, "mean_difference": -2.52, "mean_absolute_difference_as_percent_of_the_mean_size": 58.9, "mean_absolute_difference_in_changes_between_members_as_percent_of_their_mean_size": 277.8}}}, {"quantity": "the energy of the whole removal from the bulk crystal, in eV", "methods_and_checks": ["A model of a step in thermal atomic layer etching. Materials and reagents are varied systematically, so this pair needn't be a known or workable etch. Each value is the energy of its equation's right side less the left, so a large positive one is a very unfavourable step. What isn't in square brackets is a gas. Each gas is the one written molecule, though some would condense or form dimers, as those of Al and Ga do strongly. Plane-wave PAW DFT, with no zero-point terms. Learned potentials proposed the structures, r²SCAN+rVV10 converged them, and any other method is a single point on those. RPBE has no dispersion term, so can put a state that dispersion binds, as it does a large adsorbed molecule, far too high. This sort missed our check against the temperatures at which chlorosilanes and TiCl₄ begin to etch fluoride powders, which tests only an order. Over 17 cases, the energy of an atom's whole removal from one flat face in r²SCAN+rVV10 put 28 of 38 like pairs (74%) in the measured order, where the mark was 75% and chance gives 50%. Those cases rest on seven slabs, and no other ligand or sort of surface was tested. With two or more ligands on the atom, one search alone can miss a far lower form. "], "members": [{"member": "1", "note": "[Sn's share of the crystal] + CF₃COOH → SnF₃(CF₃COO) + HF.", "r²SCAN+rVV10": 2.05, "HSE06-D3(BJ)": 1.72, "rev-vdW-DF2": 1.44, "RPBE": 0.41, "ωB97M-V": 1.94}, {"member": "2", "note": "[Sn's share of the crystal] + 2 CF₃COOH → SnF₂(CF₃COO)₂ + 2 HF.", "r²SCAN+rVV10": 1.79, "HSE06-D3(BJ)": 1.53, "rev-vdW-DF2": 1.24, "RPBE": 0.4, "ωB97M-V": 1.72}, {"member": "3", "note": "[Sn's share of the crystal] + 3 CF₃COOH → SnF(CF₃COO)₃ + 3 HF.", "r²SCAN+rVV10": 1.75, "HSE06-D3(BJ)": 1.56, "rev-vdW-DF2": 1.24, "RPBE": 0.62, "ωB97M-V": 1.72}, {"member": "4", "note": "[Sn's share of the crystal] + 4 CF₃COOH → Sn(CF₃COO)₄ + 4 HF.", "r²SCAN+rVV10": 1.79, "HSE06-D3(BJ)": 1.65, "rev-vdW-DF2": 1.29, "RPBE": 0.9, "ωB97M-V": 1.77}], "agreement": {"margin": 0.03, "all methods but RPBE": {"on_each_member's_sign": {"agree": 4, "disagree": 0}, "on_each_pair's_order": {"agree": 4, "disagree": 0, "too_close_to_tell": 2}}, "all methods": {"on_each_member's_sign": {"agree": 4, "disagree": 0}, "on_each_pair's_order": {"agree": 1, "disagree": 3, "too_close_to_tell": 2}}, "HSE06-D3(BJ) against r²SCAN+rVV10": {"on_each_member's_sign": {"agree": 4, "disagree": 0}, "on_each_pair's_order": {"agree": 4, "disagree": 0, "too_close_to_tell": 2}, "mean_difference": -0.23, "mean_absolute_difference_as_percent_of_the_mean_size": 12.5, "mean_absolute_difference_in_changes_between_members_as_percent_of_their_mean_size": 71.1}, "rev-vdW-DF2 against r²SCAN+rVV10": {"on_each_member's_sign": {"agree": 4, "disagree": 0}, "on_each_pair's_order": {"agree": 4, "disagree": 0, "too_close_to_tell": 2}, "mean_difference": -0.542, "mean_absolute_difference_as_percent_of_the_mean_size": 29.4, "mean_absolute_difference_in_changes_between_members_as_percent_of_their_mean_size": 41.1}, "ωB97M-V against r²SCAN+rVV10": {"on_each_member's_sign": {"agree": 4, "disagree": 0}, "on_each_pair's_order": {"agree": 4, "disagree": 0, "too_close_to_tell": 2}, "mean_difference": -0.0575, "mean_absolute_difference_as_percent_of_the_mean_size": 3.1, "mean_absolute_difference_in_changes_between_members_as_percent_of_their_mean_size": 34.4}, "RPBE against r²SCAN+rVV10": {"on_each_member's_sign": {"agree": 4, "disagree": 0}, "on_each_pair's_order": {"agree": 1, "disagree": 3, "too_close_to_tell": 2}, "mean_difference": -1.26, "mean_absolute_difference_as_percent_of_the_mean_size": 68.4, "mean_absolute_difference_in_changes_between_members_as_percent_of_their_mean_size": 278.9}}}]}